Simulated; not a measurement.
{"formula": "Mg3Au2Sn", "space_group": "P4/mmm", "property": "surface energy and work function", "of": {"face": "(1 0 0)", "terminations": ["2 Au (out of Au2Sn), with 3 Mg at 1.63 Å beneath it as cut", "Sn (out of Au2Sn), with 3 Mg at 1.63 Å beneath it as cut"]}, "method": {"name": "r²SCAN on a slab", "program": "dft", "known_error": "In our r²SCAN tests, work functions were 0.2 eV too low on average and up to 0.7 (37 faces of 16 crystals), and five elements' mean surface energies within 21% of measurement; compounds' are untested."}, "notes": ["The surface stress is rough: in our test on one face of a metal, it went from 0.8 to 1.9 N/m with the mesh and the thickness.", "The cut shares one plane's atoms unevenly between the two sides, and a face that ends in a whole plane can have very different values.", "The slab's two sides differ, so its energy and stress are their means, and any pair of numbers is in the order of the terminations.", "The slab is bare and stoichiometric. A learned potential (PET-OMat) chose its cut and starting positions, from which r²SCAN relaxed it, with its middle held. A reconstruction may have been missed, and no other thickness was tried.", "The values leave out spin–orbit coupling."], "values": {"mean_surface_energy_J_per_m2": 0.91, "work_function_eV": [4.48, 3.81], "mean_tensile_surface_stress_averaged_over_directions_N_per_m": 0.8, "outer_atoms_move_out_from_slab_middle_A": [{"Au": -0.14}, {"Sn": -0.25}]}, "structure": {"cell": {"a": 3.258, "c": 11.04}, "sites": [["Mg", "1a", 0, 0, 0], ["Mg", "2g", 0, 0, 0.2961], ["Au", "2h", 0.5, 0.5, 0.1483], ["Sn", "1d", 0.5, 0.5, 0.5]], "relaxed_in": "r²SCAN", "starting_structure": "a calculated one, made by putting other elements into a structure from the Materials Project or the Crystallography Open Database and relaxing it with the learned potential PET-OMat", "slab": {"atoms": 30, "thickness_A": 16.3, "surface_cell": {"a": 3.26, "b": 11.04, "gamma": 90.0}}}, "ground_state": {"method": "r²SCAN", "program": "dft", "energy_above_hull_meV_per_atom": 56, "magnetic_order": "none"}, "notes_on_the_results": {"notes": ["The cut breaks 22.2 Mg–Au (2.82 to 2.83 Å), 11.1 Mg–Sn (3.22 Å), 8.3 Mg–Mg (3.26 Å), 5.6 Au–Au (3.26 Å) and 2.8 Sn–Sn (3.26 Å) bonds per nm², for the two new faces together.", "Another cut of this face gives 0.99 J/m², as the mean of its two sides.", "Another cut of this face gives 0.92 J/m²."]}, "run_times": {"this_property": ["The learned potential PET-OMat, first guess at the structure, which DFT may not use (6 atoms): 10 s on 4 vCPUs (AMD EPYC).", "The learned potential PET-OMat, screening and relaxations of candidate slabs, 3 runs (at most 112 atoms): from 45 s (1 face) to 2.3 min (14 faces) on 16 vCPUs, summing to 4.0 min.", "r²SCAN relaxation in a fixed cell (6 atoms, 144 k-points, cell with vacuum, 5 steps): 33 s on 4 vCPUs (Intel Xeon).", "r²SCAN relaxation in a fixed cell, 5 runs (cell with vacuum): from 10 s (12 atoms, 72 k-points, 3 steps) to 3.2 min (60 atoms, 24 k-points, 6 steps) on 16 vCPUs, summing to 6.2 min.", "r²SCAN single point, 4 runs (6 atoms): from 27 s (1,734 k-points) to 67 s (1,785 k-points) on 4 vCPUs (Intel Xeon), summing to 2.7 min.", "r²SCAN single point, 7 runs: from 10 s (12 atoms, 918 k-points) to 91 s (30 atoms, 85 k-points, cell with vacuum) on 16 vCPUs, summing to 5.6 min.", "Together these used 4.4 vCPU-hours.", "These runs were for 6 cuts of its faces together."]}}